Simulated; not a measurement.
{"what": "One Ne atom of 25 eV hits bare W(110), along the normal, as an ion from a plasma would", "aimed_at": "a point 0.1 Å from the highest W atom", "series": "Other records change one of the energy, the projectile, the angle, the aim and the surface.", "method": "Born–Oppenheimer dynamics on r²SCAN forces from plane-wave PAW DFT in VASP, at a cutoff of 400 eV, with the PAW files W_sv_GW and Ne_GW, the Γ point, Gaussian smearing of 0.2 eV and no dipole correction. Our script moved the atoms by velocity Verlet, with a varying time step. The slab was relaxed in r²SCAN, to forces of 0.03 eV/Å, and starts at rest, with no thermal or zero-point motion. The Ne arrives as a neutral atom with 25 eV far from the surface, and stands for an ion that has been neutralised on its way in. The atoms at the slab's back are on weak springs, with friction and a mass of at least 16 daltons, so that they take up the shock as a deep solid would. Atoms over 5.4 Å to the side of the first contact have a weaker friction, which takes up what would have spread sideways, unless the projectile has touched them or they're off their sites. Spin-polarised states are tried as atoms come loose, but only for H and for those with two or more unpaired electrons when free, and not always for fast ones, which can be taken out from 1 Å beyond a bond's length. If a trial's state is lower, and the atom or group that gains the moment is loose, that gets the difference back as motion, having been pulled back by too high a state. Otherwise the difference is lost. Whatever comes clear of the slab is taken out of the cell, and its energy is corrected for the rest of its way by calculating it and the slab apart. The run ends 60 fs after the last atom had 1 eV or was on its way out, or at a limit of time or steps. It goes on for up to 510 fs after the hardest collision while a halogen, or a projectile heavier than He, is driven in and most of the energy is potential, since it may then rebound. If a bond has changed, an atom other than H is over 2 Å from its place, or the slab has gained or lost an atom, it's then relaxed with its back held, which is a sudden quench.", "surface": "The slab was cut from the bulk crystal, with 5 atomic layers. The lowest 2 are held at the bulk's places. For this impact it was repeated sideways, to 2.17 times the area. The cell is W₁₃₀, over 184 Å², and 8.9 Å thick. Here only 26 atoms count as its back, and the rest are free.", "known_errors": "This is one trajectory, and no yield or mean. The first collision changes smoothly with the aim and the energy, but what leaves and what damage stays can change wholly with a shift of a few tenths of an Å, as a real surface's vibrations would bring. The surface is undamaged, where one under a plasma is soon disordered. The electrons stay in their ground state, so an ion's neutralisation energy and any heating of the electrons are left out. The usual cells' sizes and frictions were tested with the learned potential NEP89 and a ZBL repulsion, on 780 impacts of Ar at 25 to 75 eV on 13 surfaces, against cells of about 800 to 1,500 atoms, which for the amorphous ones were wider but no deeper. The projectile's fate was the same in 97%, and the energy that it kept differed by a mean 0.4% of the impact's. Where either cell lost an atom off its top, both lost as many in about 70%. The counts of broken bonds differed by 28% of their mean. In r²SCAN this method passed our check against measured scattering and trapping of noble gases on Pt and W, which doesn't test damage or sputtering. For Xe of 4 to 14 eV on Pt(111), the 89 of 96 trajectories that left at the measured angles lost a mean 47% of their energy, against 53% measured at 800 K (Rettner, Barker and Bethune, Phys. Rev. Lett. 67, 2183 (1991), read off a later replot). Their mean error was 11% of the loss, and 34% of its larger changes, of which 94% had the right sign. That met the mark that we had set beforehand. Of He atoms of 8, 15 and 25 eV on W(100), in a narrower cell of 64 atoms with the c(2×2) reconstruction, 0 of 32, 4 of 32, 9 of 32 weren't reflected, which a thin slab and a short run overstate, against 1%, 6%, 20% measured (van Gorkum and Kornelsen, Radiat. Eff. 52, 25 (1980)). That met the mark that we had set beforehand.", "depths": "Depths count down from the host's top, which is the highest atom of its own elements in the slab at rest, outside any loose molecule, and are negative above that. Bonds are judged by distance.", "first_atoms_near_the_line_of_flight_in_r²SCAN": [{"atom": "W", "depth_Å": 0.0, "off_the_line_by_Å": 0.1, "bonded_to": "10 W", "its_shortest_bond_Å": 2.67, "Bader_charge_e": -0.06}, {"atom": "W", "depth_Å": 2.15, "off_the_line_by_Å": 1.48, "bonded_to": "14 W", "its_shortest_bond_Å": 2.67, "Bader_charge_e": 0.05}, {"atom": "W", "depth_Å": 2.15, "off_the_line_by_Å": 1.68, "bonded_to": "14 W", "its_shortest_bond_Å": 2.67, "Bader_charge_e": 0.05}, {"atom": "W", "depth_Å": 4.4, "off_the_line_by_Å": 0.1, "bonded_to": "14 W", "its_shortest_bond_Å": 2.74, "Bader_charge_e": 0.01}], "outcome_in_r²SCAN": "The Ne is reflected, and keeps 17.33 eV (69.3% of its energy). Nothing else leaves within 153 fs. No bond is left broken or new.", "the_trajectory_in_r²SCAN": {"fs": 153, "steps": 65, "the_projectile's_greatest_depth_Å": -1.27, "its_closest_approaches_Å": {"W": 1.3}, "what_came_clear": [{"what": "Ne", "through": "the top", "clear_after_fs": 40, "kinetic_energy_far_away_eV": 17.33, "degrees_from_the_normal": 9, "turned_by_degrees": 171, "cost_of_the_rest_of_its_way_when_taken_out_eV": 0.03}], "greatest_kinetic_energy_of_one_of_the_slab's_atoms_eV": {"W": {"in_the_trajectory": 7.43, "from_a_head-on_collision_of_two_free_atoms": 8.91}}, "where_the_energy_is_at_the_end_eV": {"the_motion_of_all_that_left": 17.33, "the_motion_of_all_that_stayed": 3.42, "potential_energy": 4.32, "taken_up_by_friction": 0.08, "lost_by_the_total's_error": -0.15}, "some_steps": {"columns": ["fs", "the projectile's depth, Å", "its kinetic energy, eV", "its nearest atom, Å", "the slab's kinetic energy, eV", "the potential energy, eV"], "rows": [[0.8, -3.77, 25.02, "W 3.77", 0.0, -0.02], [5.0, -3.12, 25.01, "W 3.12", 0.0, 0.0], [9.3, -2.47, 24.78, "W 2.47", 0.0, 0.2], [13.5, -1.82, 22.58, "W 1.83", 0.0, 2.31], [19.1, -1.27, 0.1, "W 1.30", 2.33, 22.75], [21.7, -1.4, 8.85, "W 1.50", 6.04, 10.01], [27.3, -2.05, 16.76, "W 2.31", 7.4, 0.95], [32.4, -2.69, 17.28, "W 3.10", 6.79, 1.09], [37.4, -3.34, 17.35, "W 3.88", 5.84, 1.96], [81.2, null, null, null, 3.43, 4.34], [123.2, null, null, null, 2.68, 5.1]]}}, "the_hardest_collision": {"about": "The step with the greatest force on the projectile, before anything had left. Its potential energy counts from the slab at rest and the projectile far away, and is a single point in each method on r²SCAN's structures. ", "fs": 19.1, "depth_Å": -1.27, "nearest_atom": "W", "distance_Å": 1.3, "r²SCAN_force_eV_per_Å": 100.3, "the_projectile's_kinetic_energy_eV": 0.1, "potential_energy_eV": {"r²SCAN": 22.86, "r²SCAN+rVV10": 22.62, "PBEsol": 22.15, "RPBE": 23.43}, "the_methods'_spread": "1.28 eV, which is 5% of the impact's energy"}, "starting_structure": {"about": "36 atoms at and beneath the first contact, relaxed in r²SCAN. All places are in Cartesian Å, with x and y from the aim, and z from the host's top. The line of flight crosses x = y = 0 at z = 0.00.", "cell": [[8.579, -10.784, 0.0], [13.821, 4.044, 0.0], [0.0, 0.0, 22.9]], "atoms": ["W -0.09 -0.03 0.00", "W 2.29 -1.38 0.00", "W 0.38 2.66 0.00", "W -0.57 -2.73 0.00", "W -2.48 1.31 0.00", "W 2.77 1.31 0.00", "W -2.95 -1.38 0.00", "W 1.81 -4.08 0.00", "W -2.00 4.01 0.00", "W 5.15 -0.03 0.00", "W 3.24 4.01 0.00", "W -3.43 -4.08 0.00", "W -5.34 -0.03 0.00", "W 4.67 -2.73 0.00", "W 0.86 5.36 0.00", "W 1.34 0.64 -2.15", "W -1.52 -0.71 -2.15", "W 0.86 -2.06 -2.15", "W -1.05 1.99 -2.15", "W 3.72 -0.71 -2.15", "W 1.81 3.34 -2.15", "W -2.00 -3.40 -2.15", "W -3.91 0.64 -2.15", "W 4.20 1.99 -2.15", "W 3.24 -3.40 -2.15", "W -0.57 4.68 -2.15", "W 0.38 -4.75 -2.15", "W -3.43 3.34 -2.15", "W -4.38 -2.06 -2.15", "W -0.09 -0.03 -4.40", "W 2.29 -1.38 -4.40", "W 0.38 2.66 -4.40", "W -0.57 -2.73 -4.40", "W -2.48 1.31 -4.40", "W 2.77 1.31 -4.40", "W -2.95 -1.38 -4.40"]}, "run_times": ["r²SCAN relaxation in VASP, 2 runs (130 atoms): 6,508 to 8,967 s each on 32 vCPUs (AMD EPYC).", "single points of a free atom or molecule in VASP, in several spin states (r²SCAN) (1 atoms): 35 s on 16 vCPUs (AMD EPYC).", "a leg of a r²SCAN trajectory in VASP (131 atoms): 10,360 s on 32 vCPUs (AMD EPYC).", "single points in VASP (r²SCAN, r²SCAN+rVV10, PBEsol, RPBE), 2 runs (130 to 131 atoms): 857 to 1,585 s each on 32 vCPUs (AMD EPYC, Intel Xeon).", "single points of a free atom or molecule in VASP, in several spin states (r²SCAN, r²SCAN+rVV10, PBEsol, RPBE) (1 atoms): 72 s on 16 vCPUs (AMD EPYC).", "r²SCAN single point in VASP, with Bader's charges by critic2 (130 atoms): 938 s on 32 vCPUs (AMD EPYC)."]}